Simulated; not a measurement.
{"material": "amorphous SiO₂/largely crystalline HfO₂ with an oxide layer of Mo", "family": "dipole layers between amorphous silica and largely crystalline hafnia", "design": {"dopant": "Mo", "codopant": null, "share": 50}, "added_cations_1e14_per_cm2": {"Mo": 7.26}, "method": "Learned potentials made this structure. NEP89 quenched the two films, and PET-MAD relaxed them, and then, with every mass set to 25 u, melted the middle of the stack at 5000 K, held it at 3200 K for 4.5 ps, cooled it to 1400 K in 9 ps and then to 100 K, and relaxed it. r²SCAN at 500 eV (PAW, Γ point, dipole correction) then relaxed it for up to 12 steps, towards 0.12 eV/Å. Atoms tagged 0 stayed where the potentials put them, and those tagged 2 moved as one body. The undoped stacks' and crystalline oxides' values were calculated beforehand in the DFT code, with the same PAW files. A threshold shift is the vacuum step of a blank, which is the same stack with a layer of HfO₂, less this stack's.", "check_against_measurements": "This method missed its check: for six elements, differences between mean shifts were 0.32 V off, where 0.25 was allowed and predicting no change gives 0.44. That supports a large change's direction, and not its size. The other quantities are unchecked. No measured shift was compared for Mo.", "limits": "There is no silicon channel, gate metal or fixed charge, and the layer was put at the interface by hand. The potentials have no explicit long-range electrostatics. PET-MAD's energies favour large dipoles more than r²SCAN's do, so it probably exaggerates differences between layers. The slab's free faces can set its gap. The melt's height is fixed by an assumed volume for each oxide, which the added thickness mostly repeats.", "note": "This is one small glass. Its step scatters from glass to glass by 0.6 to 1.2 V, depending on the layer, so only the mean of many is a prediction. A state's shares are as the DFT code divides it among the atoms, and another division would give other shares.", "zero_of_the_shifts": "The blank only adds HfO₂ to HfO₂, which should shift nothing, yet its vacuum step lies 0.26 ± 0.05 V from that of the stack with no layer, for an unknown cause. So the zero of these shifts is unsure by about that much, and those from the blank were mostly more negative than the measured ones. This layer's mean shift is negative from the blank and positive from the stack with no layer, so the calculation doesn't show which way it moves a threshold.", "threshold_shift_of_all_cells_V": {"mean": -0.252, "standard_error": 0.083, "cells": 124, "mean_from_the_stack_with_no_layer": 0.008}, "r2SCAN": {"vacuum_step_hafnia_less_silica_eV": -0.848, "slab_gap_eV": 2.154, "highest_filled_state_shares": {"Si": 0.0, "O": 0.96, "Hf": 0.04, "Mo": 0.0}, "lowest_empty_state_shares": {"Si": 0.01, "O": 0.39, "Hf": 0.03, "Mo": 0.57}, "threshold_shift_V": -0.846, "largest_force_left_eV_per_angstrom": 0.19, "dopants": {"Mo": {"effective_coordination_number": 3.92, "oxygen_bond_angstrom": 1.783, "share_of_its_oxygens_on_Si": 0.18, "share_of_its_oxygens_on_Hf": 0.65}}, "Si_O_Si_bridges": 44, "oxygens_on_one_Si": 8, "O_O_bonds": 0}, "structure_from_the_learned_potentials": {"cell_angstrom": [10.5, 10.5, 31.0], "elements": "Si O O O O O Si O O O O O Si Si O Si O O O Si O O O Si O Si Si Si O O Si Si O Si Si Si O O O Si Si O Si O O Si O O O O O Si O Si O O O O Si O Si O Si O O O O O O O O O O O O O O O Hf Hf O O O O O Hf Hf Hf Hf O O O O O O O Hf O Hf Hf O Hf O Hf Hf O O O O O Hf O O O O O O Hf O O O Hf O O Hf Hf O Hf O O Hf O Hf Hf O Hf O O O O O O Hf Hf O O O O O O O O O O O Mo O O Mo O O O Mo Mo Mo O O Mo O Mo O O O O O Mo", "tags": "11011111001111111000010010000111011000100000100000101010101000101110011111122212122121211121221121222221222111211212211212111112221221221112221111111111111111111111111111111111", "positions_angstrom": [[10.456, 2.444, 11.777], [5.019, 6.725, 14.77], [5.498, 1.942, 7.91], [5.129, 7.755, 12.262], [7.349, 3.537, 13.849], [3.768, 7.453, 10.144], [2.469, 6.691, 9.579], [3.888, 2.565, 12.487], [8.62, 5.064, 6.81], [3.021, 6.167, 8.116], [7.132, 0.992, 13.702], [5.54, 5.065, 12.776], [5.294, 7.6, 10.614], [6.704, 3.968, 12.427], [1.498, 5.595, 15.749], [8.27, 8.013, 12.756], [6.335, 6.359, 10.532], [2.45, 4.68, 5.907], [6.457, 4.384, 8.139], [3.416, 8.642, 6.371], [3.221, 0.674, 7.55], [8.469, 5.848, 9.229], [1.993, 8.897, 7.167], [6.089, 3.212, 7.087], [8.913, 8.912, 13.922], [8.752, 9.887, 7.432], [2.376, 6.126, 6.601], [6.188, 8.374, 7.922], [5.011, 3.895, 6.084], [4.031, 1.631, 10.038], [1.23, 5.097, 12.062], [4.81, 1.814, 11.449], [9.232, 0.253, 6.132], [7.928, 6.019, 10.727], [2.478, 2.695, 13.191], [0.744, 7.982, 7.693], [3.233, 3.182, 7.902], [9.786, 8.64, 7.604], [1.155, 7.595, 9.233], [7.53, 5.58, 7.926], [8.826, 3.444, 6.711], [0.48, 1.343, 7.75], [0.002, 1.269, 6.19], [3.533, 9.895, 5.34], [2.02, 5.681, 10.775], [3.462, 3.5, 6.303], [7.404, 2.807, 6.24], [4.726, 8.61, 7.304], [8.807, 0.345, 8.751], [3.287, 2.171, 5.396], [5.005, 0.294, 12.052], [3.953, 1.818, 8.451], [7.899, 4.639, 11.557], [2.821, 0.724, 5.943], [0.144, 4.036, 11.501], [9.991, 2.781, 5.783], [6.153, 2.722, 11.497], [9.069, 2.975, 8.253], [5.693, 6.593, 13.324], [6.768, 6.92, 7.504], [9.789, 1.638, 8.81], [0.836, 6.633, 6.763], [8.752, 2.798, 14.238], [7.237, 9.408, 7.258], [9.304, 2.1, 12.855], [10.226, 1.764, 10.343], [2.604, 2.363, 18.95], [3.229, 7.18, 5.69], [1.272, 0.677, 5.429], [8.832, 7.17, 11.476], [2.668, 2.056, 14.668], [5.992, 8.627, 9.539], [7.418, 3.543, 20.423], [9.55, 5.102, 19.495], [8.962, 1.983, 21.955], [9.933, 5.422, 25.61], [1.876, 5.427, 25.65], [7.444, 3.679, 23.842], [8.731, 1.159, 17.448], [0.728, 0.172, 25.23], [8.601, 0.05, 19.567], [9.97, 3.671, 23.653], [1.877, 8.921, 25.65], [1.327, 6.573, 21.054], [4.678, 5.433, 25.591], [9.473, 0.002, 21.429], [3.308, 8.926, 24.115], [9.373, 3.884, 21.293], [0.255, 4.027, 18.142], [3.43, 9.076, 22.057], [4.679, 1.933, 25.593], [0.478, 9.241, 21.349], [9.97, 7.173, 23.654], [4.719, 7.178, 23.633], [5.79, 1.783, 21.711], [8.43, 8.893, 22.052], [8.561, 5.429, 24.138], [7.492, 10.005, 17.218], [8.56, 1.929, 24.137], [0.728, 7.174, 25.232], [7.446, 7.181, 23.842], [5.969, 0.181, 25.225], [4.678, 8.931, 25.589], [2.108, 8.616, 20.658], [0.73, 3.673, 25.232], [2.19, 0.173, 23.832], [4.718, 3.676, 23.637], [2.009, 4.996, 18.769], [3.126, 10.278, 19.897], [3.447, 4.673, 21.592], [5.97, 3.68, 25.224], [0.943, 3.602, 20.843], [3.65, 7.024, 19.98], [7.118, 5.431, 25.654], [9.946, 10.228, 16.553], [2.192, 3.676, 23.835], [9.933, 8.93, 25.609], [8.598, 6.355, 18.137], [9.596, 2.516, 18.64], [1.88, 1.923, 25.649], [6.051, 8.933, 21.103], [5.97, 7.181, 25.222], [9.696, 5.089, 16.902], [3.881, 8.722, 16.396], [7.155, 7.198, 21.62], [4.025, 10.082, 18.075], [1.636, 8.319, 18.608], [3.31, 1.926, 24.118], [7.121, 1.932, 25.66], [7.442, 0.183, 23.843], [5.373, 3.717, 21.671], [7.118, 8.932, 25.655], [3.308, 5.428, 24.117], [4.796, 0.056, 21.37], [2.19, 7.176, 23.83], [8.56, 8.932, 24.136], [9.638, 7.984, 17.539], [8.613, 5.532, 22.032], [4.92, 3.647, 19.529], [4.717, 0.179, 23.636], [9.938, 1.923, 25.606], [9.968, 0.17, 23.65], [8.482, 8.726, 15.936], [6.967, 9.387, 19.221], [6.985, 4.986, 18.004], [8.716, 2.018, 15.64], [1.348, 1.869, 12.394], [0.528, 6.166, 13.078], [1.331, 8.309, 15.736], [1.18, 2.751, 16.83], [6.891, 2.158, 17.83], [7.278, 6.919, 13.456], [4.47, 6.191, 17.385], [6.039, 5.585, 21.613], [2.178, 4.28, 13.114], [6.552, 3.529, 18.862], [0.64, 0.985, 20.425], [2.02, 0.062, 17.254], [2.617, 5.673, 20.304], [5.415, 8.553, 18.192], [3.186, 1.785, 21.83], [7.717, 7.425, 19.672], [0.922, 9.124, 17.142], [1.947, 2.096, 20.526], [6.329, 10.122, 13.187], [7.38, 9.205, 11.993], [9.915, 3.97, 14.437], [5.133, 7.452, 16.532], [5.518, 0.299, 19.379], [0.065, 5.635, 14.861], [9.443, 6.92, 15.205], [3.717, 3.81, 16.549], [7.151, 7.319, 16.695], [4.276, 1.227, 16.972], [6.132, 9.232, 14.675], [2.911, 2.355, 16.477]]}, "structure_after_r2SCAN": {"cell_angstrom": [10.5, 10.5, 31.0], "elements": "Si O O O O O Si O O O O O Si Si O Si O O O Si O O O Si O Si Si Si O O Si Si O Si Si Si O O O Si Si O Si O O Si O O O O O Si O Si O O O O Si O Si O Si O O O O O O O O O O O O O O O Hf Hf O O O O O Hf Hf Hf Hf O O O O O O O Hf O Hf Hf O Hf O Hf Hf O O O O O Hf O O O O O O Hf O O O Hf O O Hf Hf O Hf O O Hf O Hf Hf O Hf O O O O O O Hf Hf O O O O O O O O O O O Mo O O Mo O O O Mo Mo Mo O O Mo O Mo O O O O O Mo", "tags": "11011111001111111000010010000111011000100000100000101010101000101110011111122212122121211121221121222221222111211212211212111112221221221112221111111111111111111111111111111111", "positions_angstrom": [[10.484, 2.523, 11.712], [4.973, 6.813, 14.725], [5.498, 1.942, 7.91], [5.045, 7.768, 12.238], [7.279, 3.592, 13.81], [3.789, 7.552, 10.079], [2.507, 6.742, 9.556], [3.895, 2.201, 12.744], [8.62, 5.064, 6.81], [3.021, 6.167, 8.116], [7.294, 1.052, 13.492], [5.465, 5.105, 12.746], [5.305, 7.675, 10.602], [6.616, 4.002, 12.395], [1.487, 5.78, 15.588], [8.183, 8.009, 12.616], [6.354, 6.431, 10.534], [2.45, 4.68, 5.907], [6.457, 4.384, 8.139], [3.416, 8.642, 6.371], [3.221, 0.674, 7.55], [8.476, 5.84, 9.219], [1.993, 8.897, 7.167], [6.089, 3.212, 7.087], [8.592, 9.178, 13.688], [8.752, 9.887, 7.432], [2.376, 6.126, 6.601], [6.188, 8.374, 7.922], [5.011, 3.895, 6.084], [3.98, 1.679, 10.062], [1.339, 5.109, 11.982], [4.776, 1.747, 11.484], [9.232, 0.253, 6.132], [7.925, 6.003, 10.708], [2.437, 2.652, 13.205], [0.744, 7.982, 7.693], [3.233, 3.182, 7.902], [9.786, 8.64, 7.604], [1.161, 7.605, 9.234], [7.53, 5.58, 7.926], [8.826, 3.444, 6.711], [0.48, 1.343, 7.75], [0.002, 1.269, 6.19], [3.533, 9.895, 5.34], [2.15, 5.679, 10.717], [3.462, 3.5, 6.303], [7.404, 2.807, 6.24], [4.726, 8.61, 7.304], [8.807, 0.345, 8.751], [3.287, 2.171, 5.396], [5.198, 0.228, 11.919], [3.953, 1.818, 8.451], [7.834, 4.617, 11.512], [2.821, 0.724, 5.943], [0.207, 4.102, 11.411], [9.991, 2.781, 5.783], [6.012, 2.788, 11.485], [9.069, 2.975, 8.253], [5.632, 6.632, 13.277], [6.768, 6.92, 7.504], [9.789, 1.638, 8.81], [0.836, 6.633, 6.763], [8.75, 2.986, 14.151], [7.237, 9.408, 7.258], [9.344, 2.274, 12.811], [10.219, 1.776, 10.329], [2.805, 2.48, 18.794], [3.229, 7.18, 5.69], [1.272, 0.677, 5.429], [8.887, 7.089, 11.486], [2.217, 2.188, 14.744], [5.996, 8.675, 9.509], [7.344, 3.872, 20.436], [9.458, 5.472, 19.351], [8.964, 2.253, 21.755], [9.817, 5.734, 25.405], [1.76, 5.739, 25.444], [7.328, 3.991, 23.636], [8.745, 1.354, 17.333], [0.612, 0.484, 25.025], [8.616, 0.319, 19.347], [9.854, 3.983, 23.447], [1.761, 9.233, 25.444], [1.36, 6.695, 20.908], [4.561, 5.745, 25.386], [9.491, 0.287, 21.256], [3.192, 9.238, 23.91], [9.252, 4.189, 21.137], [0.037, 4.32, 18.027], [3.36, 9.3, 21.872], [4.563, 2.245, 25.388], [0.535, 9.596, 21.257], [9.854, 7.485, 23.448], [4.603, 7.49, 23.427], [5.576, 2.035, 21.529], [8.363, 9.244, 21.813], [8.445, 5.741, 23.932], [7.479, 10.249, 17.069], [8.444, 2.241, 23.932], [0.612, 7.486, 25.026], [7.33, 7.493, 23.636], [5.853, 0.493, 25.019], [4.562, 9.242, 25.384], [2.041, 8.754, 20.518], [0.613, 3.985, 25.026], [2.074, 0.485, 23.626], [4.602, 3.988, 23.431], [1.829, 5.284, 18.429], [3.116, 10.295, 19.641], [3.378, 4.563, 20.984], [5.854, 3.992, 25.019], [0.765, 3.858, 20.405], [3.609, 7.188, 19.711], [7.002, 5.743, 25.449], [9.921, 10.417, 16.346], [2.076, 3.988, 23.629], [9.817, 9.241, 25.404], [8.469, 6.629, 17.989], [8.973, 3.048, 18.546], [1.764, 2.234, 25.444], [5.964, 9.221, 20.943], [5.854, 7.493, 25.016], [9.66, 5.432, 16.713], [3.806, 8.833, 16.309], [7.037, 7.461, 21.455], [4.043, 10.289, 17.865], [1.391, 8.46, 18.52], [3.193, 2.238, 23.912], [7.004, 2.244, 25.454], [7.326, 0.494, 23.638], [5.399, 3.982, 21.38], [7.002, 9.244, 25.45], [3.192, 5.74, 23.912], [4.66, 0.284, 21.163], [2.073, 7.488, 23.625], [8.444, 9.244, 23.93], [9.52, 8.216, 17.342], [8.481, 5.864, 21.846], [5.192, 3.755, 19.236], [4.601, 0.491, 23.431], [9.822, 2.235, 25.4], [9.852, 0.481, 23.445], [8.362, 8.968, 15.773], [6.94, 9.676, 19.115], [7.064, 5.087, 17.707], [8.772, 2.211, 15.54], [1.355, 1.894, 12.292], [0.663, 6.216, 12.958], [1.302, 8.471, 15.635], [0.825, 2.67, 17.117], [6.835, 2.251, 17.503], [7.228, 6.939, 13.4], [4.495, 6.334, 17.348], [5.838, 5.943, 21.448], [2.309, 4.248, 12.969], [6.838, 3.609, 18.62], [0.59, 1.253, 19.959], [1.984, 0.205, 17.179], [2.565, 5.836, 19.958], [5.475, 8.794, 17.998], [2.905, 1.877, 21.627], [7.612, 7.692, 19.502], [0.832, 9.293, 17.014], [1.87, 2.374, 20.252], [6.525, 10.129, 13.096], [7.27, 9.06, 11.727], [9.821, 4.238, 14.325], [5.093, 7.595, 16.443], [5.474, 0.56, 19.191], [0.047, 5.878, 14.728], [9.516, 7.294, 14.909], [3.251, 3.951, 16.516], [7.104, 7.503, 16.5], [4.146, 1.441, 16.717], [6.142, 9.394, 14.644], [2.606, 2.42, 16.542]]}, "run_times": ["melt and quench of 2 cells with the learned potential PET-MAD, 64 runs (176 atoms): 2,245 to 7,920 s each on 4 vCPUs (AMD EPYC, Intel Xeon).", "r²SCAN relaxation, 128 runs (176 atoms): 134 to 1,519 s each on 16 vCPUs (AMD EPYC, Intel Xeon).", "HSE06 single point, 4 runs (176 atoms): 613 to 1,022 s each on 16 vCPUs (AMD EPYC, Intel Xeon)."]}